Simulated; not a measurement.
{"formula": "Ag2CdGeTeSe3", "space_group": "Cm", "property": "point defect", "of": {"defect": "N on Te's site"}, "method": {"name": "HSE06 supercell at one k-point, with the atoms held where r²SCAN+rVV10 left them after a search in PBEsol, and corrected for its size", "program": "VASP 6.6.1, with our DFT code for the band gap and the permittivities, and pydefect 0.10.1 for the correction", "known_error": "Only two deep acceptors' levels were checked, which were 0.06 and 0.13 eV deeper than measured."}, "notes": ["Charges from +1 to −1 were calculated, in a supercell of 48 atoms whose images lie 11.2 Å apart. There, at one mean-value k-point, away from Γ, VASP relaxed eight defect structures with PBEsol, and then, with r²SCAN+rVV10, the best at each charge that the defect held. A relaxation stops, often at its first step in the second functional, once it is predicted to gain under 4 meV more in the first or 8 meV in the second, and that gain is counted. One that runs out of steps may have up to 50 meV left. The size correction (after Kumagai and Oba) uses a static permittivity of 10.6 to 11.8 by axis, from our DFT code's perturbation theory with r²SCAN. That functional gives this crystal a direct gap of only 0.20 eV, so the permittivity is a rough one, from a coarse k-mesh that avoids the points of high symmetry.", "Only the nearest neighbours are listed, so longer bonds may be left out.", "A shallow level's depth isn't the hybrid's own, since the model takes its mass and permittivity from the study in r²SCAN.", "The remaining notes are on the crystal's structure and ground state.", "r²SCAN+rVV10 puts Cu's and Ag's filled d levels too high, so such a compound's gap is typically 0.6 to 1.1 eV too narrow, and can close."], "caution": "Some of these results are doubtful; see the notes after them.", "structure": {"cell": {"a": 8.529, "b": 8.358, "c": 7.38, "beta": 124.12}, "sites": [["Ag", "4b", 0, 0.2287, 0], ["Cd", "2a", 0.4705, 0, 0.4801], ["Ge", "2a", 0.9653, 0, 0.4816], ["Te", "2a", 0.3313, 0, 0.7476], ["Se", "2a", 0.8499, 0, 0.7087], ["Se", "4b", 0.3644, 0.2721, 0.2451]], "relaxed_in": "r²SCAN+rVV10", "starting_structure": "a calculated one from the Open Quantum Materials Database"}, "values": {"host_band_gap_eV": 0.7, "stable_charges": [0, -1], "transition_levels": [{"charges": "0/-1", "above_valence_band_eV": 0.03, "below_conduction_band_eV": 0.66, "kind": "shallow acceptor"}]}, "ground_state": {"method": "r²SCAN+rVV10", "program": "our DFT code", "energy_above_hull_meV_per_atom": 40, "magnetic_order": "none"}, "notes_on_the_results": {"notes": ["VASP then ran HSE06 on two of the defect's structures and on the perfect cell, with the atoms held. Those are the states that were stable in r²SCAN or might become so, and the hybrid hasn't tested any other charge. The valence-band top is the perfect cell's highest level, moved by r²SCAN's step from its k-point to the true top, and the gap of 0.7 eV is HSE06's by our DFT code. These values leave out spin–orbit coupling, which narrows the ground state's gap by 0.05 eV.", "As the Fermi level rises through the gap, the defect's charge goes from 0 to −1. (0/−1) is shallow: no deeper state of its hole was found, and a hydrogen-like model with a calculated band mass of 0.31 free-electron masses binds it by roughly 0.034 eV. No positive state was found to be stable in the gap.", "Counting from the valence-band top, the study from r²SCAN+rVV10's energies, in the same gap, has (0/−1) shallow, about 0.034 eV from the valence-band top by a hydrogen-like model.", "At a charge of −1, it has 1 Ge at 1.82 Å, 1 Cd at 2.20 Å and 2 Ag at 2.24 Å, where Te had 1 Ge at 2.59 Å, 2 Ag at 2.77 Å and 1 Cd at 2.82 Å, and lies 0.4 Å off the site, and 2 Ag atoms have moved 0.8 Å towards the defect's site.", "In HSE06 some of the charge is in a band at a charge of 0, so that state is left out.", "These further numbers aren't settled. A state at a charge of 0 isn't counted, since some of the charge is in a band. If it is counted, then by HSE06's own states, at 0 and −1, (0/−1) lies 0.01 eV above the valence-band top. The energy of so spread a hole depends on the cell. At its one k-point, the perfect crystal's highest filled level lies 0.18 eV below the valence-band top, and the hole gains up to 0.10 eV by exchange with itself."]}, "run_times": {"this_property": ["Our DFT code, r²SCAN single point, 2 runs (8 atoms): 15 s (45 k-points) and 33 s (180 k-points) on 4 vCPUs (Intel Xeon).", "Our DFT code, r²SCAN single point with band energies (8 atoms, 96 k-points, bands at 194 k-points): 19 s on 16 vCPUs (AMD EPYC).", "Our DFT code, r²SCAN single point with band energies, 3 runs (8 atoms): from 17 s (96 k-points, bands at 5 k-points) to 20 s (100 k-points, bands at 4 k-points) on 4 vCPUs, summing to 56 s.", "Our DFT code, HSE06 single point with band energies, 2 runs (8 atoms, 75 k-points): 2.3 min (bands at 1 k-point) and 3.0 min (bands at 5 k-points) on 16 vCPUs (AMD EPYC).", "Our DFT code, HSE06 single point (8 atoms, 75 k-points): 2.0 min on 16 vCPUs (AMD EPYC).", "Our DFT code, r²SCAN DFPT permittivity and Born charges with their ground state (8 atoms, 36 k-points): 2.0 min on 16 vCPUs (AMD EPYC).", "Our DFT code, r²SCAN DFPT Γ-point phonons with their ground state (8 atoms, 36 k-points): 11 min on 16 vCPUs (AMD EPYC).", "pydefect, finite-size charge corrections, 8 runs: 2 to 3 s each on 4 vCPUs (AMD EPYC), summing to 17 s.", "Its runs, timed or not, include those on the perfect crystal, and the semilocal search for the defect's structures."]}}